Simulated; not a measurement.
{"reaction": "LaCp2(hmds) → LaCp2 + hmds", "what": "Loss of hmds from (bis(trimethylsilyl)amido)bis(cyclopentadienyl)lanthanum as a radical, in the gas", "ligands": {"Cp": "cyclopentadienyl", "hmds": "bis(trimethylsilyl)amido"}, "about": "Each species is calculated as one uncharged molecule in vacuum, in its lowest form found, whatever its form in a real solid, liquid or vapour. Molecules are chosen to fill series, and some have never been made.", "series": ["Loss of hmds from MCp2(hmds) as a radical, in the gas", "Loss of X from LaCp2X as a radical, in the gas", "Loss of hmds from La(hmds)Z2 as a radical, in the gas"], "method": {"program": "The DFT code, in Gaussian basis sets, with all electrons and scalar relativity (X2C).", "structures": "Shapes, conformers and spins were searched with the learned potential OrbMol-v2. The lowest few of each spin were then relaxed in PBE0-D3(BJ), which also gave the harmonic vibrations. That used x2c-TZVPPall on C and H, and the energies' basis on other atoms.", "energies": "Single points on those structures, each with a search for lower electronic states, in x2c-TZVPPall (quadruple zeta from K on) with added diffuse functions, and with no counterpoise correction. Open shells are unrestricted, and so is a singlet where that lowers it. Each species has the spin that is lowest in ωB97M-V, which is the main method. ωB97M(2) is a double hybrid. Its second-order term can fail badly for a partly filled d shell, above all in the first row.", "thermal_terms": "An ideal gas at 1 bar, of rigid rotors with PBE0-D3(BJ)'s unscaled harmonic vibrations. The entropy of modes under about 100 cm⁻¹ is damped by Grimme's formula. Only one conformer counts, so entropies and free energies of floppy molecules are rough. All the methods share these terms, and the spin–orbit shift.", "charges_and_bond_orders": "Intrinsic charges and spin populations come from the DFT code's own form of intrinsic atomic orbitals, and bond orders are Wiberg–Mayer indices in similar orbitals.", "spin_orbit_coupling": "Its shift is that of self-consistent two-component PBE0, in a triple-zeta basis with spin–orbit core potentials on heavy atoms. A light degenerate radical has its first-order lowering instead, and a free F, Cl or Br atom has its hydride's shift plus that lowering (an atom's from the DFT code's built-in PBE atom)."}, "check_against_measurements": "This reaction counts as unchecked, as the check had too few cases like it. On 30 measured transition metals' bond enthalpies (nearly all to F, Cl or methyl, and none of them to Zr or Hf), ωB97M-V is off by a mean of 18 kJ/mol (4.8%), and passes the marks that were set beforehand.", "check_of_the_search": "Of 139 random reactions that were searched again, with 2.5 times the effort and other random starts, 0 of 263 species and 2 of 32 saddles came out over 4 kJ/mol lower. The largest fall in a barrier was 41 kJ/mol (13%). The reaction enthalpies moved by a mean of 0.1 kJ/mol (0.04%). That leaves out 1 whose repeat hadn't ended.", "products_less_reactants": {"enthalpy_at_298_K_kJ_per_mol": {"ωB97M-V": 481.1, "PBE0-D3(BJ)": 450.4, "r²SCAN-D4": 440.0, "ωB97M(2)": 473.6}, "its_parts_kJ_per_mol": {"ωB97M-V electronic energy": 487.4, "spin–orbit shift": -0.2, "PBE0-D3(BJ) zero-point energy": -5.6, "heating to 298 K": -0.4}, "ωB97M-V_Gibbs_energy_at_1_bar_kJ_per_mol": {"298 K": 410, "500 K": 359, "700 K": 309}, "D3(BJ)_dispersion's_part_of_PBE0's_value_kJ_per_mol": 43.4}, "the_broken_bond_in_PBE0-D3(BJ)": {"ligand": "hmds", "distances_Å": {"La–N": 2.336}, "bond_order": 0.76, "relaxed_force_constant_N_per_m": 138, "ligand's_intrinsic_charge_e": -0.37, "ligand's_Bader_charge_e": -0.7, "electronic_energy_to_part_the_unrelaxed_fragments_kJ_per_mol": 486, "their_relaxation_afterwards_kJ_per_mol": {"the rest": -7, "the ligand": -24}}, "ceilings_on_the_rate": {"method": "A rough ceiling, as no path was searched: the equilibrium constant, times the rate at which the two products would rejoin if every collision of hard spheres 5 Å across did so, and at most kT/h. A barrier to rejoining, a change of spin or the need to line up makes the real rate lower, perhaps by powers of ten. It's the forward rate alone, in the high-pressure limit, so a small molecule at a reactor's pressure can be far slower, and a surface far faster. The rates aren't checked against measurements, and an error of 10 kJ/mol changes one 8-fold at 300 °C. The methods share their entropies, whose error can be tenfold too, and isn't in the spread.", "200 °C": {"log10_of_the_rate_per_s": {"ωB97M-V": -30.9, "PBE0-D3(BJ)": -27.5, "r²SCAN-D4": -26.3, "ωB97M(2)": -30.0}, "spread_across_methods_in_powers_of_ten": 4.5, "in_ωB97M-V": {"set_by": "the products' parting", "ΔH_kJ_per_mol": 479, "log10_of_the_prefactor_of_exp(−ΔH/RT)_per_s": 22.0}}, "300 °C": {"log10_of_the_rate_per_s": {"ωB97M-V": -21.5, "PBE0-D3(BJ)": -18.7, "r²SCAN-D4": -17.8, "ωB97M(2)": -20.9}, "spread_across_methods_in_powers_of_ten": 3.7, "in_ωB97M-V": {"set_by": "the products' parting", "ΔH_kJ_per_mol": 477, "log10_of_the_prefactor_of_exp(−ΔH/RT)_per_s": 22.0}}, "400 °C": {"log10_of_the_rate_per_s": {"ωB97M-V": -15.0, "PBE0-D3(BJ)": -12.6, "r²SCAN-D4": -11.8, "ωB97M(2)": -14.4}, "spread_across_methods_in_powers_of_ten": 3.2, "in_ωB97M-V": {"set_by": "the products' parting", "ΔH_kJ_per_mol": 476, "log10_of_the_prefactor_of_exp(−ΔH/RT)_per_s": 21.9}}}, "species": [{"species": "LaCp2(hmds)", "name": "(bis(trimethylsilyl)amido)bis(cyclopentadienyl)lanthanum", "formula": "C16H28LaNSi2", "spin": "singlet", "starts_relaxed": {"by the learned potential": 40, "by DFT, until clearly higher": 1}, "in_PBE0-D3(BJ)": {"bonds_to_the_centre": [{"ligand": "Cp", "count": 2, "binds": "by 5 of its 5 possible donor atoms", "distances_Å": {"La–C": [2.819, 2.819, 2.82, 2.821, 2.834]}, "sum_of_those_bonds'_orders": 1.04, "ligand's_intrinsic_charge_e": -0.39}, {"ligand": "hmds", "count": 1, "distances_Å": {"La–N": 2.336}, "bond_order": 0.76, "relaxed_force_constant_N_per_m": 138, "ligand's_intrinsic_charge_e": -0.37}], "angles_degrees": {"Cp–La–Cp": [128], "Cp–La–N": [116]}, "centre's_charge_e": {"intrinsic": 1.15, "Bader": 1.95}, "dipole_moment_D": 0.19, "highest_filled_level_eV": -6.27, "orbital_gap_eV": 5.55, "zero_point_energy_kJ_per_mol": 1034.6, "entropy_at_298_K_J_per_mol_K": 732, "strongest_harmonic_infrared_bands_[cm⁻¹,km/mol]": [[769, 250], [786, 465], [885, 224], [1101, 473], [1266, 154]], "atoms_Å": "La 0.000 0.000 0.000; C 0.185 -1.537 2.356; C 1.329 -1.904 1.624; C 0.908 -2.623 0.490; C -0.501 -2.723 0.535; C -0.947 -2.054 1.685; H 0.177 -0.994 3.291; H 2.351 -1.673 1.886; H 1.553 -3.059 -0.260; H -1.128 -3.233 -0.183; H -1.975 -1.962 2.004; C 1.660 2.145 0.766; C 0.927 2.643 -0.335; C 1.364 1.971 -1.487; C 2.370 1.055 -1.104; C 2.561 1.176 0.285; H 1.576 2.480 1.790; H 0.170 3.413 -0.302; H 1.000 2.136 -2.491; H 2.925 0.407 -1.767; H 3.274 0.623 0.879; C -4.667 0.284 0.459; Si -3.123 1.244 0.003; C -2.156 1.554 1.613; C -3.624 2.918 -0.675; N -2.069 0.389 -1.012; Si -2.142 -0.254 -2.579; C -2.389 1.042 -3.910; C -0.448 -1.065 -2.889; C -3.441 -1.590 -2.781; H -5.283 0.103 -0.426; H -5.279 0.823 1.186; H -4.409 -0.689 0.883; H -1.876 0.633 2.139; H -1.264 2.176 1.474; H -2.788 2.106 2.313; H -4.215 2.802 -1.587; H -4.226 3.482 0.042; H -2.744 3.514 -0.927; H -1.629 1.823 -3.837; H -2.338 0.609 -4.912; H -3.365 1.521 -3.804; H 0.387 -0.353 -2.870; H -0.229 -1.896 -2.206; H -0.433 -1.501 -3.890; H -3.400 -2.049 -3.772; H -3.309 -2.376 -2.034; H -4.443 -1.175 -2.648"}}, {"species": "LaCp2", "name": "bis(cyclopentadienyl)lanthanum", "formula": "C10H10La", "spin": "doublet", "⟨S²⟩_in_ωB97M-V": 0.751, "starts_relaxed": {"by the learned potential": 32, "by DFT, until clearly higher": 2}, "in_PBE0-D3(BJ)": {"bonds_to_the_centre": [{"ligand": "Cp", "count": 1, "binds": "by 5 of its 5 possible donor atoms", "distances_Å": {"La–C": [2.745, 2.759, 2.76, 2.773, 2.783]}, "sum_of_those_bonds'_orders": 1.26, "ligand's_intrinsic_charge_e": -0.35}, {"ligand": "Cp", "count": 1, "binds": "by 5 of its 5 possible donor atoms", "distances_Å": {"La–C": [2.728, 2.752, 2.758, 2.793, 2.802]}, "sum_of_those_bonds'_orders": 1.25, "ligand's_intrinsic_charge_e": -0.35}], "angles_degrees": {"Cp–La–Cp": [129]}, "centre's_charge_e": {"intrinsic": 0.71, "Bader": 1.33}, "centre's_intrinsic_spin_population": 0.95, "dipole_moment_D": 2.79, "highest_filled_level_eV": -3.16, "orbital_gap_eV": 1.9, "zero_point_energy_kJ_per_mol": 436.6, "entropy_at_298_K_J_per_mol_K": 441, "strongest_harmonic_infrared_bands_[cm⁻¹,km/mol]": [[261, 32], [764, 126], [778, 149], [796, 33], [1033, 91]], "atoms_Å": "La 0.000 0.000 0.000; C 1.328 -2.401 0.289; C 1.629 -1.962 -1.016; C 0.455 -2.049 -1.793; C -0.576 -2.543 -0.972; C -0.040 -2.754 0.316; H 2.026 -2.481 1.109; H 2.596 -1.629 -1.365; H 0.362 -1.790 -2.837; H -1.592 -2.738 -1.283; H -0.574 -3.156 1.167; C 0.038 2.046 -1.839; C -0.129 2.722 -0.611; C 1.061 2.590 0.130; C 1.968 1.827 -0.629; C 1.338 1.495 -1.848; H -0.683 1.994 -2.641; H -1.011 3.268 -0.305; H 1.253 3.006 1.110; H 2.974 1.563 -0.339; H 1.782 0.935 -2.658"}}, {"species": "hmds", "name": "bis(trimethylsilyl)aminyl radical", "formula": "C6H18NSi2", "smiles": "C[Si](C)(C)[N][Si](C)(C)C", "spin": "doublet", "⟨S²⟩_in_ωB97M-V": 0.754}], "run_times": ["search over shapes, conformers and spins, with the learned potential OrbMol-v2, 3 runs (21 to 48 atoms): 36 to 974 s each on 4 vCPUs (AMD EPYC, Intel Xeon).", "PBE0-D3(BJ) relaxations and vibrations, in the DFT code (48 atoms): 837 s on 32 vCPUs (AMD EPYC).", "single points in four functionals, with PBE0's charges and bond orders, in the DFT code (48 atoms): 442 s on 32 vCPUs (AMD EPYC).", "PBE0-D3(BJ) relaxations and vibrations, in the DFT code (21 atoms): 525 s on 16 vCPUs (AMD EPYC).", "single points in four functionals, with PBE0's charges and bond orders, in the DFT code (21 atoms): 377 s on 16 vCPUs (AMD EPYC).", "PBE0-D3(BJ) relaxations and vibrations, in the DFT code (27 atoms): 251 s on 8 vCPUs (AMD EPYC).", "single points in four functionals, with PBE0's charges and bond orders, in the DFT code (27 atoms): 218 s on 8 vCPUs (AMD EPYC).", "PBE0 single points without and with spin–orbit coupling, in the DFT code (48 atoms): 78 s on 16 vCPUs (AMD EPYC).", "PBE0 single points without and with spin–orbit coupling, in the DFT code, 2 runs (21 to 27 atoms): 123 to 136 s each on 8 vCPUs (AMD EPYC).", "PBE0-D3(BJ) single points of the two unrelaxed fragments, in the DFT code (21 atoms): 52 s on 16 vCPUs (AMD EPYC)."]}